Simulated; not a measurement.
{"formula": "Ag2HgSiS4", "space_group": "Pmn2_1", "property": "band gap under pressure", "method": {"name": "r²SCAN, from cells of slightly less and more volume with the shape and atoms relaxed, at 0 K", "program": "dft", "known_error": "In our tests of r²SCAN on nine mostly stiff crystals without moments, the gap's dE/d ln V was on average 1.0 eV from the measured one and its dE/dP 7 meV per GPa, though a soft crystal's error per GPa can be many times that."}, "notes": ["The slopes leave out spin–orbit coupling, which can change them.", "The remaining notes are on the crystal's structure and ground state.", "r²SCAN puts Cu's and Ag's filled d levels too high, so such a compound's gap is typically 0.6 to 1.1 eV too narrow, and can close."], "structure": {"cell": {"a": 7.665, "b": 7.04, "c": 6.636}, "sites": [["Ag", "4b", 0.2412, 0.1707, 0], ["Hg", "2a", 0, 0.3673, 0.4858], ["Si", "2a", 0, 0.6756, 0.9825], ["S", "2a", 0, 0.3913, 0.8726], ["S", "2a", 0, 0.6852, 0.3037], ["S", "4b", 0.2252, 0.827, 0.8778]], "relaxed_in": "r²SCAN", "starting_structure": "a guess, made by putting other elements into another crystal's structure, and relaxing or resizing it with learned potentials"}, "values": {"gap_slope_with_pressure_meV_per_GPa": 33.3, "gap_slope_with_log_volume_eV": -1.99, "least_direct_gap_slope_with_log_volume_eV": -1.99, "hydrostatic_bulk_modulus_GPa": 59.8}, "ground_state": {"method": "r²SCAN", "program": "dft", "energy_above_hull_meV_per_atom": 0, "band_gap_eV": 0.94, "band_gap_with_spin_orbit_eV": 0.93, "magnetic_order": "none"}, "notes_on_the_results": {"notes": ["With 2% less and more volume (steps of 0.02 in ln V), and the shape and atoms relaxed, the pressure changes by +1.25 and −1.14 GPa, which is a bulk modulus of 59.8 GPa. Each 1% of volume changes a by 0.46%, b by 0.31% and c by 0.23%.", "The r²SCAN gap changes by +40 meV when squeezed and by −39 meV when stretched, so dE/d ln V is −1.99 eV and dE/dP is 33.3 meV per GPa.", "The gap stays direct, so the least direct gap has nearly the same slope."]}, "run_times": {"this_property": ["r²SCAN relaxation in a fixed cell, 6 runs (16 atoms, 120 k-points): from 20 s (2 steps) to 38 s (5 steps) on 16 vCPUs (AMD EPYC), summing to 2.9 min.", "r²SCAN single point with band energies, 3 runs (16 atoms, 72 k-points, bands at 46 k-points): 16 to 22 s each on 16 vCPUs (AMD EPYC), summing to 55 s.", "Together these used 61 vCPU-minutes."]}}